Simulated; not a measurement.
{"formula": "CdIn2Te4", "space_group": "I-4", "property": "large polarons", "method": {"name": "r²SCAN+rVV10, by Fröhlich's model and Feynman's solution of it, from the band masses, the Born charges and the vibrations at Γ, with the response to a field in r²SCAN", "program": "dft", "known_error": "In our tests on six simple semiconductors and halides, the electrons' coupling lay within 20% of the value that follows from measurements in five (listed by Devreese, arXiv:cond-mat/0004497) and was half of it in CuCl (whose measured phonon we took from memory), and holes, edges of d or f bands and compounds of Pb, Bi or Po weren't tested."}, "notes": ["Spin–orbit coupling is left out. Where an edge is made of the levels of In or Te, other than s levels, it can change that carrier's mass severalfold, and the other values change with the mass.", "Masses are in electron masses, at the polar phonons' energy from each band edge, and α is the Fröhlich coupling. The model leaves out short-range forces, which can trap a carrier whatever its α.", "The remaining notes are on the crystal's structure and ground state.", "The gap in r²SCAN+rVV10 is typically 20 to 30% too narrow, by our tests.", "With spin–orbit coupling a gap in r²SCAN+rVV10 is usually too narrow, so it needn't be nearer the real one than the gap without."], "caution": "Some of these results are doubtful; see the notes after them.", "structure": {"cell": {"a": 6.292, "c": 12.475}, "sites": [["Cd", "2a", 0, 0, 0], ["In", "2b", 0, 0, 0.5], ["In", "2c", 0, 0.5, 0.25], ["Te", "8g", 0.2236, 0.2721, 0.6376]], "relaxed_in": "r²SCAN+rVV10", "starting_structure": "a measured one from the Crystallography Open Database"}, "values": {"electron_frohlich_coupling": 0.304, "electron_polaron_binding_meV": 5.8, "electron_polaron_mass_m_e": 0.14, "hole_frohlich_coupling": 0.56, "hole_polaron_binding_meV": 11, "hole_polaron_mass_m_e": 0.46, "mean_longitudinal_polar_phonon_meV": 19}, "ground_state": {"method": "r²SCAN+rVV10", "program": "dft", "energy_above_hull_meV_per_atom": 0, "magnetic_order": "none"}, "notes_on_the_results": {"notes": ["ε∞ is 8.45 and ε₀ is 11.5, and 1/ε∞ − 1/ε₀, as a mean over directions, is 0.0311. The longitudinal polar modes that screen most lie between 10 and 23 meV.", "Electrons, at Γ: the conductivity mass is 0.13, and α uses ⟨√m⟩² = 0.13. Summed over the polar modes, α is 0.30, and with a mean phonon of 19 meV the length √(ħ/2mω) is 39.1 Å. The polaron is bound by 5.8 meV, and its mass is 0.14.", "Holes, at Γ: the conductivity mass is 0.42, and α uses ⟨√m⟩² = 0.44, over 2 bands. Summed over the polar modes, α is 0.56, and with a mean phonon of 19 meV the length √(ħ/2mω) is 21.2 Å. The polaron is bound by 10.8 meV, and its mass is 0.46. With the band's anisotropy, the coupling is taken to add to the polaron's mass as α = 0.62 would in a round band. By direction and band, the masses run from about 0.097 to 2.3 or more, so one mass stands for them only roughly.", "With so narrow a calculated gap, ε∞ and a light band's mass can be far off, and the polarons' values with them."]}, "run_times": {"this_property": ["r²SCAN+rVV10 finite-difference Γ-point phonons with their ground state (7 atoms, 5×5×5 k-mesh): 2.1 min on 4 vCPUs (AMD EPYC 9R45).", "r²SCAN DFPT permittivity and Born charges with their ground state (7 atoms, 5×5×5 k-mesh, 9×9×9 k-mesh for the density and further k-points of its own for the field's response): 2.1 min on 16 vCPUs (Intel Xeon).", "r²SCAN+rVV10 single point with band energies (7 atoms, 36 k-points, bands at 49 k-points): 19 s on 4 vCPUs (AMD EPYC).", "r²SCAN+rVV10 single point with band energies (7 atoms, 36 k-points, bands at 10 k-points): 5 s on 4 vCPUs (AMD EPYC).", "Together these used 44 vCPU-minutes."]}}